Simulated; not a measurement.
{"formula": "BiCu3S3", "space_group": "P2_12_12_1", "property": "point defect", "of": {"defect": "N on S's site", "site": ["S", "4a", 0.1019, 0.8271, 0.0585]}, "method": {"name": "HSE06 supercell at one k-point, with the atoms held where r²SCAN left them after a search in PBEsol, and corrected for its size", "program": "VASP 6.6.1, with our DFT code for the band gap and the permittivities, and pydefect 0.10.1 for the correction"}, "notes": ["Charges from +1 to −1 were calculated, in a supercell of 56 atoms whose images lie 10.2 Å apart. There, at one mean-value k-point, away from Γ, VASP relaxed twelve defect structures with PBEsol, and then, with r²SCAN, the best at each charge that the defect held. A relaxation stops, often at its first step in the second functional, once it is predicted to gain under 4 meV more in the first or 8 meV in the second, and that gain is counted. One that runs out of steps may have up to 50 meV left. The size correction (after Kumagai and Oba) uses a static permittivity of 12.9 to 15.9 by axis. Of three sites it is on the one that is lowest at a charge of −1, by 0.05 and 0.21 eV in PBEsol. Its other charges were started only there, and on another site its levels may differ.", "Only the nearest neighbours are listed, so longer bonds may be left out.", "The remaining notes are on the crystal's structure and ground state.", "r²SCAN puts Cu's and Ag's filled d levels too high, so such a compound's gap is typically 0.6 to 1.1 eV too narrow, and can close.", "With spin–orbit coupling a gap in r²SCAN is usually too narrow, so it needn't be nearer the real one than the gap without."], "caution": "The crystal's structure or ground state is in some doubt; see the notes after the results.", "values": {"host_band_gap_eV": 1.71, "stable_charges": [0, -1], "transition_levels": [{"charges": "0/-1", "above_valence_band_eV": 0.56, "below_conduction_band_eV": 1.15}]}, "structure": {"cell": {"a": 6.659, "b": 7.73, "c": 10.46}, "sites": [["Bi", "4a", 0.1232, 0.1961, 0.263], ["Cu", "4a", 0.0256, 0.5599, 0.5417], ["Cu", "4a", 0.0645, 0.1734, 0.5962], ["Cu", "4a", 0.1282, 0.3637, 0.9145], ["S", "4a", 0.0932, 0.8088, 0.4271], ["S", "4a", 0.1019, 0.8271, 0.0585], ["S", "4a", 0.118, 0.5514, 0.7491]], "relaxed_in": "r²SCAN", "starting_structure": "a measured one from the Crystallography Open Database"}, "ground_state": {"method": "r²SCAN", "program": "our DFT code", "energy_above_hull_meV_per_atom": 12, "magnetic_order": "none"}, "notes_on_the_results": {"notes": ["VASP then ran HSE06 on three of the defect's structures and on the perfect cell, with the atoms held. Those are the states that were stable in r²SCAN or might become so, and the hybrid hasn't tested any other charge. The valence-band top is the perfect cell's highest level, moved by r²SCAN's step from its k-point to the true top, and the gap of 1.7 eV is HSE06's by our DFT code. These values leave out spin–orbit coupling, which narrows the ground state's gap by 0.38 eV.", "As the Fermi level rises through the gap, the defect's charge goes from 0 to −1. (0/−1) lies 0.56 eV above the valence-band top and 1.15 eV below the conduction-band bottom. No positive state was found to be stable in the gap.", "Counting from the valence-band top, the study from r²SCAN's energies, in the same gap, has (0/−1) at 0.76 eV.", "At a charge of −1, it has 3 Cu at 1.87 to 1.95 Å and 1 Bi at 2.16 Å, where S had 3 Cu at 2.25 to 2.29 Å and 1 Bi at 2.60 Å, and lies 0.3 Å off the site, and 2 Cu atoms have moved 0.9 Å off their sites. At a charge of 0, with one unpaired electron and 74% of the atoms' spin on one N and three Cu, it has 3 Cu at 1.89 to 1.98 Å and 1 Bi at 2.19 Å, where S had 3 Cu at 2.25 to 2.29 Å and 1 Bi at 2.60 Å.", "The remaining notes are on the crystal's structure and ground state.", "The ground state's band edges weren't searched for again with spin–orbit coupling, so its gap with that may be too wide."], "on_the_method": {"known_error": "Only two deep acceptors' levels were checked, which were 0.06 and 0.13 eV deeper than measured."}}, "run_times": {"this_property": ["Our DFT code, r²SCAN single point (28 atoms, 24 k-points): 42 s on 4 vCPUs (AMD EPYC).", "Our DFT code, HSE06 single point with band energies (28 atoms, 36 k-points, bands at 4 k-points): 11 min on 32 vCPUs (Intel Xeon).", "Our DFT code, r²SCAN single point with band energies (28 atoms, 54 k-points, bands at 4 k-points): 18 s on 16 vCPUs (Intel Xeon).", "Our DFT code, r²SCAN DFPT Γ-point phonons, permittivity and Born charges with their ground state (28 atoms, 54 k-points, further k-points of its own for the field's response): 6.0 min on 16 vCPUs (AMD EPYC).", "pydefect, finite-size charge corrections, 18 runs: 2 to 4 s each on 4 vCPUs (AMD EPYC), summing to 46 s.", "Its runs, timed or not, include those on the perfect crystal, and the semilocal search for the defect's structures."]}}